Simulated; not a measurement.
{"formula": "Mg2SiO4", "space_group": "Imma", "property": "point defect", "of": {"defect": "P on Si's site"}, "method": {"name": "r²SCAN supercell at one k-point, searched from several starting structures in PBEsol, corrected for its size, and set against HSE06's band edges", "program": "VASP 6.6.1, with our DFT code for the band edges and the permittivity, and pydefect 0.10.1 for the correction", "known_error": "Twenty donors' levels were 0.15 eV from measured ones on average, but the seven deeper than 0.1 eV were 0.4 off and the worst 1.4; formation energies were 0.5 eV off for Schottky and Frenkel pairs, nearly all in halides, and a like calculation of neutral oxygen vacancies was 0.8 eV off."}, "notes": ["Charges from +1 to −1 were calculated, in a supercell of 112 atoms whose images lie 10.0 Å apart. There, at one mean-value k-point, away from Γ, VASP relaxed nine defect structures with PBEsol, and then, with r²SCAN, the best at each charge that the defect held. A relaxation stops, often at its first step in the second functional, once it is predicted to gain under 4 meV more in the first or 8 meV in the second, and that gain is counted. One that runs out of steps may have up to 50 meV left. The size correction (after Kumagai and Oba) uses a static permittivity of 7.4 to 7.9 by axis.", "The remaining notes are on the crystal's structure and ground state.", "The measured crystal that matches it was made under high pressure, and may be only metastable at normal pressure.", "A real form can lie above another if it is made at high pressure or temperature. DFT can also misrank two forms, as r²SCAN puts rutile above anatase, and hcp Co above bcc.", "The gap in r²SCAN is typically 20 to 30% too narrow, by our tests."], "caution": "Some of these results are doubtful; see the notes after them.", "structure": {"cell": {"a": 5.7, "b": 11.439, "c": 8.248}, "sites": [["Mg", "4a", 0, 0, 0], ["Mg", "4e", 0, 0.25, 0.0289], ["Mg", "8g", 0.25, 0.6275, 0.25], ["Si", "8h", 0, 0.1198, 0.3831], ["O", "4e", 0, 0.25, 0.2828], ["O", "4e", 0, 0.25, 0.7826], ["O", "8h", 0, 0.0098, 0.2553], ["O", "16j", 0.239, 0.1227, 0.4926]], "relaxed_in": "r²SCAN", "starting_structure": "a measured one from the Crystallography Open Database"}, "values": {"host_band_gap_eV": 6.63, "stable_charges": [1, -1], "transition_levels": [{"charges": "+1/-1", "above_valence_band_eV": 4.9, "below_conduction_band_eV": 1.73}], "formation_energy_with_fermi_level_at_valence_band_top_eV": {"+1": -2.63, "0": 3.2, "-1": 7.18}, "formation_energy_with_fermi_level_in_mid_gap_eV": 0.69, "growth_for_these_energies": {"favours_the_defect": "most", "chemical_potentials_from_elements_at_0_K_eV": {"P": 0.0, "Si": -1.7}, "in_equilibrium_with": ["the phases into which the crystal would decompose, in its place", "elemental P", "solid Mg₁₄Si₅O₂₄", "solid Mg₃(PO₄)₂ from the Materials Project"]}}, "ground_state": {"method": "r²SCAN", "program": "our DFT code", "energy_above_hull_meV_per_atom": 38, "magnetic_order": "none"}, "notes_on_the_results": {"notes": ["Aligned by the mean electrostatic potential, HSE06's valence-band top lies 0.90 eV below r²SCAN's, and its conduction-band bottom 0.18 eV above r²SCAN's, whose gap is 5.56 eV with the supercell's settings. Unless it is said below, a deep level stays put while those edges move, so its depth changes by that edge's shift.", "The level (+1/−1) takes more than one electron at once (negative U), and there the charge 0 lies 0.93 eV higher.", "At a charge of +1, it has 4 O at 1.54 to 1.61 Å, where Si had 4 O at 1.64 to 1.70 Å. At a charge of −1, it has 3 O at 1.59 Å, where Si had 4 O at 1.64 to 1.70 Å (of which 1 O is now 2.82 Å away), and lies 0.9 Å off the site.", "Lower forms of this crystal don't count as competing phases. So where a listed phase is only such a form with defects in it, as judged by its atoms' distances to their neighbours, its energy is raised by this crystal's height above that form. These energies put the crystal 11 meV per atom above its competing phases of other formulas, which is within the functional's error, so it is taken as level with them, which narrows the chemical potentials' range or fixes them.", "O₂ is taken as no richer than at 1000 K and 1 bar, and all else is at 0 K. With the Fermi level less than 2.63 eV above the valence-band top its energy is below zero, so it would form until it had pushed the Fermi level back.", "Only the nearest neighbours are listed, so longer bonds may be left out. HSE06 often makes so wide a gap too narrow, by a few tenths of an eV or, in the widest, by over 2 eV, so levels may lie further from one edge or both than is given, and one just inside the true gap may be missed. The edges' error also passes into the formation energies of charged states, and of those with a shallow or localised carrier.", "The remaining notes are on the crystal's structure and ground state.", "The crystal lies 38 meV per atom above another structure of this formula, a measured one (COD 9014297) in space group Pnma."]}, "run_times": {"this_property": ["Our DFT code, r²SCAN single point (28 atoms, 32 k-points): 9 s on 4 vCPUs (Intel Xeon 6975P-C).", "Our DFT code, HSE06 single point (28 atoms, 32 k-points): 71 s on 16 vCPUs (AMD EPYC).", "Our DFT code, r²SCAN single point with band energies (28 atoms, 75 k-points, bands at 4 k-points): 12 s on 4 vCPUs (Intel Xeon 6975P-C).", "Our DFT code, r²SCAN DFPT Γ-point phonons, permittivity and Born charges with their ground state (28 atoms, 32 k-points, further k-points of its own for the field's response): 82 s on 4 vCPUs (AMD EPYC 9R05).", "pydefect, finite-size charge corrections, 8 runs: 2 to 3 s each on 4 vCPUs (Intel Xeon), summing to 17 s.", "Its runs, timed or not, include those on the perfect crystal, and any on an element, but not those behind its hull of competing phases."]}}